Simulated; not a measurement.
{"formula": "Co8RuS8", "space_group": "Fm-3m", "property": "vacancy", "of": {"defect": "Co vacancy", "charge": 0}, "method": {"name": "r²SCAN supercell, relaxed in a fixed cell", "program": "dft", "known_error": "In 25 pure metals the vacancy's energy was 0.3 eV from the measured one on average and up to 1.1 eV off; no alloy or metallic compound was checked, and of magnetic compounds only two oxides, whose O vacancies were 0.3 and 0.9 eV too high."}, "notes": ["It is in an antiferromagnetic supercell of 68 atoms that repeats every 9.8 Å.", "The remaining notes are on the crystal's structure and ground state.", "r²SCAN puts the magnetic metals Cr, Fe and Co too low in energy beside many of their compounds, so this crystal's energy above the hull may be too high."], "caution": "Some of these results are doubtful; see the notes after them.", "structure": {"cell": {"a": 9.826}, "sites": [["Co", "32f", 0.3748, 0.3748, 0.3748], ["Ru", "4a", 0, 0, 0], ["S", "8c", 0.25, 0.25, 0.25], ["S", "24e", 0.2403, 0, 0]], "relaxed_in": "r²SCAN", "starting_structure": "a calculated one from the Materials Project"}, "values": {"formation_energy_with_its_atom_put_in_its_element_eV": 0.61, "the_same_with_no_atom_moved_eV": 0.77, "element_as": "ferromagnetic fcc Co (space group Fm-3m, lower in r²SCAN than its usual form)", "change_of_net_moment_muB": 0.4}, "ground_state": {"method": "r²SCAN", "program": "dft", "energy_above_hull_meV_per_atom": 17, "magnetic_order": "antiferromagnetic"}, "notes_on_the_results": {"notes": ["Relaxing moves the nearest atoms: 4 S by 0.07 Å outwards on average; 3 Co by 0.07 Å inwards.", "A learned potential (PET-OMat) gave DFT its first guess, and found no other low minimum by pushing the atoms around this vacancy.", "The crystal lies above a mixture that has elemental Co, so Co's chemical potential in it may be above the element's, which would raise the energy by as much.", "The remaining notes are on the crystal's structure and ground state.", "DFT often gives a metal weak moments that the real one lacks, so this one's may not be real.", "In its magnetic order, a distortion strains the crystal by up to 0.3%, which is averaged out in the structure that is given."]}, "run_times": {"this_property": ["The learned potential PET-OMat, relaxations of a supercell with a vacancy (67 atoms, 1 defect position): 31 s on 16 vCPUs (Intel Xeon).", "r²SCAN relaxation in a fixed cell, 2 runs (16 k-points, spin-polarised): 2.8 min (68 atoms, 5 steps) and 3.5 min (67 atoms, 4 steps) on 16 vCPUs (AMD EPYC).", "r²SCAN single point, 4 runs (spin-polarised): from 18 s (34 atoms, 32 k-points) to 15 min (67 atoms, 147 k-points) on 16 vCPUs (AMD EPYC), summing to 19 min.", "Together these used 7.0 vCPU-hours.", "Its runs, timed or not, include those on the perfect crystal, but not any shared ones behind its element's energy."]}}